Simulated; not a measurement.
{"formula": "Ti3V2Mo3", "space_group": "Immm", "property": "orbital make-up of the electronic states", "method": {"name": "r²SCAN, with Löwdin's projections of the states", "program": "our DFT code", "known_error": "In our tests on 61 crystals, our DFT code and VASP agreed within 0.05 eV on a centre and 1 point on a share nine times in ten, but another choice of orbitals often changes a share by 10 to 60% of itself, and typically moves a centre by 0.1 eV, or by 0.3 for an early metal's d and 0.7 for a metal's p."}, "notes": ["Our DFT code projects the states on free atoms' orbitals, made orthogonal by Löwdin's method, and our own script averages over energy, so counts and shares are approximate.", "A shell's centre is the mean energy of the middle 80% of its filled states, over all its element's atoms, and its marks are the means around their 10% and 90% points. Its count includes its share of the bonds, so a formally empty shell has one too.", "Energies are from the Fermi level, and states are counted down to −17 eV. A shell may have gaps between its marks, so its centre is a mean and needn't be a level. Weight in a distant band can pull a mark far out, and the centre too.", "Densities of states are of both spins, and are converged to about 5%, except beside narrow peaks and in dips. Those at the Fermi level are averaged over about 0.1 eV, so beside a steep edge they take in its tail.", "The rest of the states lies in shells that aren't named, such as most elements' outer s, or in no orbital, as between the atoms. Most metals' empty p shells aren't projected on, so their neighbours' counts and shares take in part of that weight."], "structure": {"cell": {"a": 3.158, "b": 4.582, "c": 16.914}, "sites": [["Ti", "2a", 0, 0, 0], ["Ti", "4j", 0.5, 0, 0.3755], ["V", "4i", 0, 0, 0.2438], ["Mo", "2c", 0.5, 0.5, 0], ["Mo", "4j", 0.5, 0, 0.1346]], "relaxed_in": "r²SCAN", "starting_structure": "a calculated one from the Alexandria database"}, "values": {"filled_shells": {"Ti 3d": {"electrons_per_atom": 2.8, "centre_eV": -1.47, "lower_mark_eV": -3.2, "upper_mark_eV": -0.2}, "V 3d": {"electrons_per_atom": 3.9, "centre_eV": -1.47, "lower_mark_eV": -3.1, "upper_mark_eV": -0.3}, "Mo 4d": {"electrons_per_atom": 5.5, "centre_eV": -1.86, "lower_mark_eV": -3.3, "upper_mark_eV": -0.5}}, "states_at_the_fermi_level_per_eV_per_atom": 1.31, "mean_states_per_eV_per_atom_in_ranges_from_the_fermi_level": {"−1.5 to 0 eV": 1.42, "−0.3 to 0 eV": 1.4, "0 to 0.3 eV": 1.15, "0 to 1.5 eV": 0.71}, "shares_at_the_fermi_level_percent": {"Ti 3d": 34, "V 3d": 27, "Mo 4d": 23, "the rest": 15}, "states_at_the_fermi_level_per_eV_per_atom_of_its_element": {"Ti 3d": 1.21, "V 3d": 1.41, "Mo 4d": 0.82}}, "ground_state": {"method": "r²SCAN", "program": "our DFT code", "energy_above_hull_meV_per_atom": 60, "magnetic_order": "none"}, "notes_on_the_results": {"notes": ["Within 1.5 eV of the Fermi level the density of states, per eV and atom and averaged over about 0.1 eV, is highest (1.58) at the lower end of that range. Within 1.5 eV of the Fermi level it is lowest (0.44) at +1.05 eV."]}, "run_times": {"this_property": ["Our DFT code, r²SCAN single point with density of states (8 atoms, 11×11×11 k-mesh, 21×21×21 k-mesh for the density of states): 56 s on 16 vCPUs (AMD EPYC)."]}}